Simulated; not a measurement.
{"reaction": "[Pd(C₃H₄N₂)(H₂O)₃]²⁺ + C₃H₄N₂ ⇌ [Pd(C₃H₄N₂)₂(H₂O)₂]²⁺ + H₂O", "what": "Binding of C₃H₄N₂, to give Pd(II) with 2 × imidazole, at a net charge of +2", "ligand": {"name": "imidazole", "as_a_neutral_molecule": "C₃H₄N₂", "SMILES_without_its_movable_protons,_and_with_its_donors_numbered": "c1c[n-:1]c[n:2]1"}, "about": "An equilibrium in water at 25 °C and infinite dilution, of the sort that decides what wet etches, cleans and polishes dissolve and keep in solution. A complex here has one central atom, and is given in its lowest form found, with whatever number of bound waters that has. Ions and ligands are crossed to fill series, so many of these species would really precipitate, polymerise or react further, or form too slowly to be seen, and none of that is considered.", "series": ["Binding of C₃H₄N₂, to give M(II) with 2 × imidazole, at a net charge of +2", "Binding of L, with a charge of 0, to give Pd(II) with 2 × L, at a net charge of +2", "Binding of C₃H₄N₂, to give Pd(II) with n × imidazole, at a net charge of +2"], "method": {"solvent": "There are two models of the water, both inside a continuum. The fuller one gives each solute 12 explicit outer waters, beyond any that are bound to its centre. The other has no outer waters. The continuum has no hydrogen bonds, and hydrates small or highly charged ions too weakly, so without outer waters a reaction that neutralises charge is often too favourable by many powers of ten.", "structures": "The learned potential OrbMol-v2, with a cheap continuum and corrections from DFT, searched the number of bound waters, the donors, the protons' places, the shape and the conformation. The lowest forms were then relaxed in B3LYP-D4 by PySCF, in C-PCM water with SMD's radii, with def2-SVP on H to F, def2-TZVP on heavier atoms (less the main groups' f functions), and diffuse functions on N, chalcogens and halogens. They were ranked by their free energy in ωB97M-V, the main method, less 8 kJ/mol for each bound water, which is our estimate of its gain from outer waters. The lowest was given outer waters, as were any close second and any likely form with one or two more bound waters, which may last only among outer ones. The lowest of those was then taken, by that method and the potential's vibrations, or by DFT's own where those were in doubt. It's used in every method. The model with no outer waters uses the form from which that cluster was begun, which needn't be its own lowest. Except under its clusters, a species is described below as it is with no outer waters.", "outer_waters": "The learned potential searched about 250 arrangements of the outer waters on that form, and B3LYP-D4 relaxed the whole of the likeliest cluster in which the solute keeps its protons and ligands. Its vibrations are from one-sided differences of DFT's forces, less the potential's estimate of their anharmonic error. A solute X has the chemical potential of X(H₂O)₁₂, less that of (H₂O)₁₂ at a twelfth of the liquid's concentration. One minimum so stands for the liquid's many arrangements. Bound waters may come off as it relaxes, which leaves more than 12 outer ones, and those further ones are subtracted at water's own chemical potential. The solute's conformation isn't searched again among the waters, so it may keep an inner hydrogen bond that they would really open. A free ligand, or an ion with only water's ligands, usually has the mean of two or three independent searches. Any CCSD(T) value with outer waters is ωB97M-V's, plus what CCSD(T) changes in the reaction without them, in which each proton is for this counted as H₃O⁺ less H₂O. There is none if a species has another form among the waters.", "free_energies": "All methods share the terms for nuclear motion: a rigid rotor with B3LYP-D4's unscaled harmonic vibrations, from differences of its forces, with Grimme's free-rotor entropy for modes under about 100 cm⁻¹. Small imaginary wavenumbers, which waters' nearly free turns often give, count as real. The terms include the spin's multiplicity and the symmetry number, which for a complex and its clusters is that of its donors on the nearest ideal polyhedron, halved if it's chiral and its ligand isn't. A linear complex has the whole molecule's, if that is larger. Other forms, conformers and orbital degeneracy aren't counted. Solutes are at 1 mol/L, and water is the pure liquid.", "energies": "Final energies are single points by PySCF, in the def2-TZVPD basis with density fitting, in SMD's continuum of water at 25 °C, with SMD18's radii for Br and I and at least 2 Å for each metal. Elements past Kr have def2's scalar-relativistic core potentials, and there is no other relativity, no spin–orbit coupling and no counterpoise correction. The second continuum is C-PCM, with 1.2 times the van der Waals radii (1.32 Å for H, and at least 2.4 Å for metals) and no surface tensions. The values in a vacuum are on the same structures. There most ions with two or more negative charges don't bind their last electrons, which only the basis holds in. CCSD(T) is a composite estimate of its basis limit in a vacuum, with ωB97M-V's solvation energy added: Hartree–Fock in quadruple zeta, MP2's correlation extrapolated from triple and quadruple zeta (both by PySCF), and Psi4's DLPNO-CCSD(T) less its local MP2 in triple zeta, with its normal cut-offs, but for a tight one on pairs and looser ones on triples. The bases are jun-cc-pV(n+d)Z for H, B to F and Al to Cl, cc-pwCVnZ for the d block, and aug-cc-pwCVnZ less its highest diffuse shell for the heavier p block, with core potentials from Cu on. The d block's outer cores and the heavier p block's d shells are correlated, and other cores are frozen. On 14 small reactions of ours, the local approximation was 0.014 eV (0.6% of their mean size) from canonical CCSD(T) on average, and at most 0.04 eV (3%), and bound every complex a little too weakly.", "water": "With outer waters, a water molecule's chemical potential is the step from (H₂O)₁₂ to (H₂O)₁₃, by the means of about 16 searches of each. Without them, it's that of one molecule in the continuum, at 55.34 mol/L.", "properties": "Charges, spins and Wiberg's bond orders are of ωB97M-V's orbitals in SMD, in intrinsic atomic orbitals that are built on the free atoms' Hartree–Fock orbitals. The frontier levels are that calculation's too, where the lowest empty one is often a diffuse state, and the dipole is about the centre of mass.", "tests": "Of 464 species that were searched again with twice the starts, 13 came out over 14 kJ/mol lower with outer waters, which is 2.5 powers of ten in a constant, and 13 as much higher. The largest fall was 25 kJ/mol. Of 925 searches of outer waters on ions that had several, 1 ended over 25 kJ/mol above their middle one, or the lower of two. Such a stray is left out, but wouldn't be noticed in a complex with a ligand, which nearly always has only one. In 189 reactions with no outer waters, ωB97M-V/def2-QZVPPD was 2.9 kJ/mol from the main method on average (4.2% of their free energies' mean size). In 189 reactions with no outer waters, ωB97M-V by Psi4 was 0.9 kJ/mol from the main method on average (1.3% of their free energies' mean size).", "runs": "The runs below include those on rival forms, whose warnings needn't apply to the forms that are used."}, "doubts": ["Some of these results are doubtful; see the notes after them."], "results": [{"model": "with 12 outer waters", "equation": "[Pd(C₃H₄N₂)(H₂O)₃]²⁺ + C₃H₄N₂ ⇌ [Pd(C₃H₄N₂)₂(H₂O)₂]²⁺ + H₂O", "known_error": "Against 553 binding constants that were measured, or follow from measured constants, ωB97M-V's values with 12 outer waters were 2.5 powers of ten off on average (50% of their mean size), with a mean error of +1.8. The other methods' average misses were: PBE0-D3(BJ) 3.3, r²SCAN-D4 2.9, CCSD(T) 2.5 (on 131). Between like-charged cases that differ only in the ion or the ligand, the 2741 changes were off by 67% of their measured mean size, and 92% of the 1754 of a power of ten or more had the right sign. Within one oxidation state, the 2708 changes were off by 67% of their measured mean size, and 92% of the 1736 of a power of ten or more had the right sign. The check of ωB97M-V, whose marks were 2 powers of ten, 50% and 85%, was missed. For the 270 with a ligand that we class, like this one, as binding by one donor, the mean error was +0.3, with a standard deviation of 1.9. For the 78 with this case's charges, the mean error was +2.4, with a standard deviation of 1.8. For the 11 with this ion, the mean error was +0.3, with a standard deviation of 1.9. For the 24 with this ligand, the mean error was +1.0, with a standard deviation of 1.2.", "scatter": "Independent searches of one solute's outer waters scatter by about 6 kJ/mol, which here is a standard deviation of about 1.5 in the value.", "log₁₀ K of binding": {"ωB97M-V": 9.7, "PBE0-D3(BJ)": 9.6, "r²SCAN-D4": 9.4, "CCSD(T)": 10.7}, "agreement": "The 4 methods agree in sign, and span 1.3, or 13% of ωB97M-V's value. They share the structures and the model of the water, whose errors aren't in that spread."}, {"model": "with no outer waters", "equation": "[Pd(C₃H₄N₂)(H₂O)₃]²⁺ + C₃H₄N₂ ⇌ [Pd(C₃H₄N₂)₂(H₂O)₂]²⁺ + H₂O", "known_error": "Against 553 binding constants that were measured, or follow from measured constants, ωB97M-V's values with no outer waters were 9.3 powers of ten off on average (185% of their mean size), with a mean error of +9.3. The other methods' average misses were: PBE0-D3(BJ) 10.0, r²SCAN-D4 10.1, LC-ωPBE-D3(BJ) 10.4, CCSD(T) 9.1 (on 188). Between like-charged cases that differ only in the ion or the ligand, the 2741 changes were off by 121% of their measured mean size, and 93% of the 1754 of a power of ten or more had the right sign. Within one oxidation state, the 2708 changes were off by 120% of their measured mean size, and 93% of the 1736 of a power of ten or more had the right sign. The check of ωB97M-V, whose marks were 2 powers of ten, 50% and 85%, was missed. For the 270 with a ligand that we class, like this one, as binding by one donor, the mean error was +6.9, with a standard deviation of 5.1. For the 78 with this case's charges, the mean error was +4.3, with a standard deviation of 3.5. For the 11 with this ion, the mean error was +6.0, with a standard deviation of 3.2. For the 24 with this ligand, the mean error was +1.2, with a standard deviation of 1.1.", "log₁₀ K of binding": {"ωB97M-V": 12.6, "PBE0-D3(BJ)": 13.7, "r²SCAN-D4": 13.4, "LC-ωPBE-D3(BJ)": 14.2, "CCSD(T)": 13.6}, "agreement": "The 5 methods agree in sign, and span 1.6, or 13% of ωB97M-V's value. They share the structures and the model of the water, whose errors aren't in that spread.", "in_another_continuum": {"ωB97M-V in C-PCM": 15.3}}], "free_energy's_parts_kJ_per_mol": {"ωB97M-V energy in a vacuum": -191.1, "ωB97M-V SMD solvation": 104.4, "B3LYP-D4 nuclear motion, with spin and symmetry": 15.0, "total with no outer waters": -71.7, "ωB97M-V change to the model with outer waters": 16.6, "total with 12 outer waters": -55.1}, "species": [{"species": "[Pd(C₃H₄N₂)(H₂O)₃]²⁺", "spin": "singlet", "spins_tried": ["singlet"], "coordination_number": 4, "shape": "square planar", "opposite_each_other": ["H₂O and H₂O", "H₂O and ring N of C₃H₄N₂"], "bonds_to_the_centre": [{"donor": "ring N of C₃H₄N₂", "B3LYP-D4_lengths_Å": [1.974], "ωB97M-V_bond_orders": [0.5]}, {"donor": "H₂O", "B3LYP-D4_lengths_Å": [2.051, 2.053, 2.083], "ωB97M-V_bond_orders": [0.32, 0.31, 0.26]}], "ωB97M-V_charges_e": {"Pd": 1.03, "C₃H₄N₂": 0.36, "H₂O, on average": 0.2}, "the_ligands'_movable_protons_are_on": {"ring N": 1}, "most_positive_proton": {"on": "O", "ωB97M-V_charge_e": 0.454, "B3LYP-D4_bond_length_Å": 0.975}, "ωB97M-V_levels_eV": {"highest filled": -9.631, "lowest empty": -0.698}, "ωB97M-V_dipole_D": 2.49, "ωB97M-V_SMD_solvation_energy_kJ_per_mol": -845.0, "CCSD_T1_diagnostic": 0.0158, "B3LYP-D4_zero_point_energy_kJ_per_mol": 396.6, "symmetry_number": 2, "searched": {"relaxations by the learned potential": 352, "constitutions ranked by DFT": 8, "forms that DFT began to relax": 5}, "its_clusters_with_outer_waters": [{"hydrogen_bonds_given_to_the_outer_waters": 7, "hydrogen_bonds_taken_from_them": 1, "ωB97M-V_charge_on_them_e": 0.63, "B3LYP-D4_bonds_to_the_centre_Å": {"ring N of C₃H₄N₂": [1.989], "H₂O": [2.037, 2.041, 2.065]}, "ωB97M-V_chemical_potential_less_that_with_no_outer_waters_kJ_per_mol": -46.9}]}, {"species": "C₃H₄N₂", "spin": "singlet", "the_ligands'_movable_protons_are_on": {"ring N": 1}, "most_positive_proton": {"on": "N", "ωB97M-V_charge_e": 0.364, "B3LYP-D4_bond_length_Å": 1.018}, "ωB97M-V_most_negative_donor's_charge_e": -0.49, "ωB97M-V_levels_eV": {"highest filled": -8.855, "lowest empty": 1.302}, "ωB97M-V_dipole_D": 5.42, "ωB97M-V_SMD_solvation_energy_kJ_per_mol": -39.2, "CCSD_T1_diagnostic": 0.0121, "B3LYP-D4_zero_point_energy_kJ_per_mol": 186.9, "symmetry_number": 1, "searched": {"relaxations by the learned potential": 132, "constitutions ranked by DFT": 1, "forms that DFT began to relax": 1}, "its_clusters_with_outer_waters": [{"hydrogen_bonds_given_to_the_outer_waters": 1, "hydrogen_bonds_taken_from_them": 1, "ωB97M-V_charge_on_them_e": -0.06, "ωB97M-V_chemical_potential_less_that_with_no_outer_waters_kJ_per_mol": 12.3}, {"hydrogen_bonds_given_to_the_outer_waters": 1, "hydrogen_bonds_taken_from_them": 2, "ωB97M-V_charge_on_them_e": -0.07, "ωB97M-V_chemical_potential_less_that_with_no_outer_waters_kJ_per_mol": 14.3}, {"hydrogen_bonds_given_to_the_outer_waters": 1, "hydrogen_bonds_taken_from_them": 2, "ωB97M-V_charge_on_them_e": -0.08, "ωB97M-V_chemical_potential_less_that_with_no_outer_waters_kJ_per_mol": 11.4}]}, {"species": "[Pd(C₃H₄N₂)₂(H₂O)₂]²⁺", "spin": "singlet", "spins_tried": ["singlet"], "coordination_number": 4, "shape": "square planar", "opposite_each_other": ["H₂O and ring N of C₃H₄N₂", "H₂O and ring N of C₃H₄N₂"], "bonds_to_the_centre": [{"donor": "ring N of C₃H₄N₂", "B3LYP-D4_lengths_Å": [1.982, 1.985], "ωB97M-V_bond_orders": [0.47, 0.47]}, {"donor": "H₂O", "B3LYP-D4_lengths_Å": [2.089, 2.091], "ωB97M-V_bond_orders": [0.25, 0.24]}], "ωB97M-V_charges_e": {"Pd": 0.96, "C₃H₄N₂, on average": 0.34, "H₂O, on average": 0.18}, "the_ligands'_movable_protons_are_on": {"ring N": 2}, "most_positive_proton": {"on": "O", "ωB97M-V_charge_e": 0.448, "B3LYP-D4_bond_length_Å": 0.974}, "ωB97M-V_levels_eV": {"highest filled": -9.524, "lowest empty": -0.152}, "ωB97M-V_dipole_D": 3.69, "ωB97M-V_SMD_solvation_energy_kJ_per_mol": -749.0, "CCSD_T1_diagnostic": 0.0155, "B3LYP-D4_zero_point_energy_kJ_per_mol": 520.9, "symmetry_number": 2, "searched": {"relaxations by the learned potential": 220, "constitutions ranked by DFT": 4, "forms that DFT began to relax": 8}, "B3LYP-D4_harmonic_wavenumbers_cm⁻¹": "33i 33 34 54 63 87 90 119 179 215 221 252 253 290 310 406 416 562 594 619 620 651 656 681 682 727 749 754 755 854 856 890 890 928 929 970 975 1078 1079 1098 1099 1138 1141 1215 1219 1283 1285 1376 1379 1460 1462 1544 1547 1585 1586 1592 1595 3282 3283 3292 3293 3299 3300 3589 3590 3714 3716 3785 3787", "B3LYP-D4_atoms_Å": "Pd 0.000 0.000 0.000; C 0.658 -4.034 -0.785; C 0.026 -3.020 -0.115; N 0.520 -1.821 -0.596; C 1.431 -2.095 -1.529; N 1.530 -3.428 -1.661; H 0.562 -5.114 -0.716; H -0.733 -3.062 0.660; H 2.007 -1.371 -2.099; C 1.181 -1.369 3.744; C 1.421 -1.098 2.422; N 0.264 -0.570 1.880; C -0.658 -0.523 2.841; N -0.125 -1.001 3.978; H 1.816 -1.782 4.522; H 2.321 -1.242 1.832; H -1.678 -0.163 2.737; O -0.209 0.596 -1.994; O -0.542 1.933 0.579; H -0.792 0.016 -2.514; H -1.506 2.036 0.673; H -0.617 -1.074 4.867; H -0.575 1.493 -2.089; H -0.167 2.207 1.434; H 2.155 -3.905 -2.311", "its_clusters_with_outer_waters": [{"hydrogen_bonds_given_to_the_outer_waters": 6, "hydrogen_bonds_taken_from_them": 1, "ωB97M-V_charge_on_them_e": 0.48, "B3LYP-D4_bonds_to_the_centre_Å": {"ring N of C₃H₄N₂": [1.992, 1.996], "H₂O": [2.061, 2.069]}, "ωB97M-V_chemical_potential_less_that_with_no_outer_waters_kJ_per_mol": -26.7}], "the_first_cluster's_B3LYP-D4_atoms_Å": "Pd 0.000 0.000 0.000; C 1.700 -3.740 -0.685; C 0.771 -2.916 -0.098; N 1.068 -1.616 -0.464; C 2.145 -1.652 -1.245; N 2.549 -2.924 -1.395; H 1.825 -4.819 -0.652; H -0.064 -3.155 0.554; H 2.631 -0.794 -1.702; C 1.386 -0.809 3.856; C 1.566 -0.723 2.499; N 0.374 -0.304 1.937; C -0.504 -0.145 2.927; N 0.082 -0.444 4.098; H 2.066 -1.093 4.655; H 2.448 -0.926 1.899; H -1.536 0.179 2.820; O -0.358 0.277 -2.011; O -1.191 1.623 0.476; H -1.248 -0.143 -2.226; H -2.061 1.508 0.004; H -0.382 -0.403 5.026; H -0.431 1.237 -2.303; H -0.780 2.467 0.120; H 3.365 -3.232 -1.960; O -4.773 4.919 -3.638; H -4.475 5.677 -3.110; H -5.710 4.817 -3.406; O -1.488 -3.349 -2.691; H -0.765 -3.358 -2.041; H -2.025 -4.127 -2.472; O -0.549 2.715 -3.001; H -0.154 2.533 -3.890; H -1.526 2.798 -3.141; O 0.914 -0.657 -4.331; H 0.528 -0.437 -3.454; H 0.331 -1.344 -4.689; O -1.124 -0.355 6.648; H -1.465 0.520 6.892; H -1.887 -0.947 6.744; O -0.096 3.812 -0.557; H -0.113 3.532 -1.504; H 0.843 3.897 -0.330; O -3.462 1.143 -0.894; H -3.296 0.302 -1.381; H -4.283 1.011 -0.397; O -3.250 2.662 -3.224; H -3.477 2.247 -2.362; H -3.818 3.461 -3.327; O 0.577 1.887 -5.360; H -0.016 1.885 -6.127; H 0.685 0.936 -5.112; O -2.647 -0.869 -2.585; H -2.338 -1.805 -2.648; H -2.762 -0.525 -3.505; O -2.826 0.545 -4.930; H -1.909 0.653 -5.228; H -3.016 1.364 -4.412; O 4.731 -3.824 -2.929; H 5.596 -3.539 -2.594; H 4.707 -3.502 -3.844"}], "notes_on_the_results": {"doubts": ["[Pd(C₃H₄N₂)(H₂O)₃]²⁺: In a cluster with outer waters: It has an imaginary wavenumber of 101i cm⁻¹, which was counted as real, so it may not be a minimum.", "[Pd(C₃H₄N₂)₂(H₂O)₂]²⁺: In a cluster with outer waters: It has an imaginary wavenumber of 136i cm⁻¹, which was counted as real, so it may not be a minimum."]}, "run_times": ["a search by a learned potential (OrbMol-v2, with a cheap continuum), with single points and forces by B3LYP-D4 in C-PCM water in PySCF, 2 runs (19 atoms): 306 to 359 s each on 8 vCPUs (AMD EPYC).", "relaxation of the likeliest forms by B3LYP-D4 in C-PCM water, in PySCF, 2 runs (19 to 25 atoms): 327 to 973 s each on 8 vCPUs (AMD EPYC, Intel Xeon).", "a search by a learned potential (OrbMol-v2, with a cheap continuum), with single points by B3LYP-D4 in C-PCM water in PySCF, 2 runs (3 to 9 atoms): 18 to 55 s each on 8 vCPUs (AMD EPYC).", "relaxation of the likeliest forms by B3LYP-D4 in C-PCM water, in PySCF, 2 runs (3 to 9 atoms): 17 to 33 s each on 4 vCPUs (AMD EPYC).", "vibrations by B3LYP-D4 in C-PCM water, in PySCF, 2 runs (3 to 9 atoms): 5 to 77 s each on 4 vCPUs (AMD EPYC).", "def2-TZVPD single points in PySCF, in four functionals in SMD water, and in ωB97M-V also in C-PCM and a vacuum, 8 runs (3 to 25 atoms): 11 to 1,094 s each on 4 vCPUs (AMD EPYC).", "vibrations by B3LYP-D4 in C-PCM water, in PySCF, 2 runs (19 to 25 atoms): 253 to 723 s each on 16 vCPUs (AMD EPYC).", "a search of outer waters by a learned potential (OrbMol-v2, with a cheap continuum), 5 runs (45 to 61 atoms): 758 to 1,131 s each on 32 vCPUs (AMD EPYC, Intel Xeon).", "relaxation with outer waters by B3LYP-D4 in C-PCM water, in PySCF, 5 runs (45 to 61 atoms): 362 to 1,677 s each on 16 vCPUs (AMD EPYC, Intel Xeon).", "vibrations with outer waters by B3LYP-D4 in C-PCM water, in PySCF, 8 runs (45 to 61 atoms): 1,220 to 2,724 s each on 32 vCPUs (AMD EPYC, Intel Xeon).", "def2-TZVPD single points in PySCF, in three functionals in SMD water, 4 runs (45 to 55 atoms): 519 to 1,729 s each on 16 vCPUs (AMD EPYC, Intel Xeon).", "a search by a learned potential (OrbMol-v2, with a cheap continuum), with single points and forces by B3LYP-D4 in C-PCM water in PySCF (28 atoms): 402 s on 16 vCPUs (AMD EPYC).", "def2-TZVPD single points in PySCF, in three functionals in SMD water (61 atoms): 2,312 s on 32 vCPUs (AMD EPYC)."]}